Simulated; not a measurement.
{"formula": "SrAg2SnSe2S2", "space_group": "C2", "property": "surface energy and band edges", "of": {"face": "(0 0 1)", "termination": "half a plane of Sr, with Se at 0.64 Å, Ag at 1.76 Å and SnS at 2.63 Å beneath it as cut"}, "method": {"name": "r²SCAN+rVV10 on a slab, with HSE06 for the band edges that are marked so", "program": "dft", "known_error": "In our tests on ten faces, ionisation energies were on average 0.4 eV off in HSE06 and 0.8 in r²SCAN, and up to 1.1 and 1.7 too low (MgO), and seven faces' affinities 0.3 and 0.4 eV off on average, and up to 0.9 and 1.2; the surface energy is untested."}, "notes": ["The cut leaves half of one plane on each side, and a face that ends in a whole plane can have very different values.", "The slab is bare and stoichiometric. A learned potential (PET-OMat) chose its cut and starting positions, from which r²SCAN+rVV10 relaxed it, with its middle held. A reconstruction may have been missed.", "The values leave out spin–orbit coupling.", "The remaining notes are on the crystal's structure and ground state.", "r²SCAN+rVV10 puts Cu's and Ag's filled d levels too high, so such a compound's gap is typically 0.6 to 1.1 eV too narrow, and can close."], "structure": {"cell": {"a": 10.641, "b": 7.027, "c": 7.218, "beta": 132.26}, "sites": [["Ag", "4c", 0.1878, 0, 0.6705], ["Sr", "2a", 0, -0.0101, 0], ["Sn", "2b", 0, 0.5036, 0.5], ["Se", "4c", 0.1782, 0.2902, 0.8809], ["S", "4c", 0.1791, 0.6978, 0.485]], "relaxed_in": "r²SCAN+rVV10", "starting_structure": "a calculated one from the Open Quantum Materials Database", "slab": {"atoms": 64, "thickness_A": 21.4, "surface_cell": {"a": 7.03, "b": 10.64, "gamma": 90.0}}}, "values": {"surface_energy_J_per_m2": 0.45, "ionisation_energy_eV": 3.57, "electron_affinity_eV": 3.24, "ionisation_energy_hse06_eV": 3.85, "electron_affinity_hse06_eV": 3.01, "gap_at_face_eV": 0.33, "tensile_surface_stress_averaged_over_directions_N_per_m": 0.3, "outer_atoms_move_out_from_slab_middle_A": {"Sr": -0.75}}, "ground_state": {"method": "r²SCAN+rVV10", "program": "dft", "energy_above_hull_meV_per_atom": 25, "magnetic_order": "none"}, "notes_on_the_results": {"notes": ["The cut breaks 5.3 Ag–Se (2.91 Å), 5.3 Sr–S (3.25 to 3.34 Å) and 5.3 Sr–Se (3.24 to 3.31 Å) bonds per nm², for the two new faces together."]}, "run_times": {"this_property": ["The learned potential PET-OMat, first guess at the structure, which DFT may not use (8 atoms): 10 s on 4 vCPUs (AMD EPYC).", "The learned potential PET-OMat, screening and relaxations of candidate slabs, 3 runs (at most 128 atoms): from 93 s (1 face) to 3.2 min (12 faces) on 16 vCPUs (Intel Xeon), summing to 6.7 min.", "r²SCAN+rVV10 relaxation in a fixed cell, 6 runs (12 k-points, cell with vacuum): from 20 s (24 atoms, 7 steps) to 5.8 min (64 atoms, 7 steps) on 16 vCPUs, summing to 18 min.", "r²SCAN+rVV10 single point, 11 runs: from 22 s (16 atoms, 84 k-points) to 2.3 min (64 atoms, 12 k-points, cell with vacuum) on 16 vCPUs (Intel Xeon), summing to 10 min.", "r²SCAN+rVV10 single point (8 atoms, 160 k-points): 41 s on 4 vCPUs (Intel Xeon).", "r²SCAN+rVV10 single point with band energies, 3 runs (cell with vacuum): from 80 s (40 atoms, 16 k-points, bands at 16 k-points) to 3.8 min (64 atoms, 12 k-points, bands at 14 k-points) on 16 vCPUs (Intel Xeon), summing to 7.9 min.", "r²SCAN+rVV10 single point with band energies (8 atoms, 100 k-points, bands at 1 k-point): 21 s on 4 vCPUs (Intel Xeon).", "HSE06 single point with band energies (8 atoms, 100 k-points, bands at 2 k-points): 40 s on 16 vCPUs (AMD EPYC).", "HSE06 single point (8 atoms, 100 k-points): 67 s on 16 vCPUs (AMD EPYC).", "HSE06 single point, 3 runs (cell with vacuum): from 1.9 min (24 atoms, 9 k-points) to 11 min (48 atoms, 6 k-points) on 16 vCPUs (Intel Xeon), summing to 20 min.", "Together these used 17 vCPU-hours.", "These runs were for 3 cuts of its faces together."]}}